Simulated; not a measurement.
{"formula": "Ca3Zn2Al9", "space_group": "Immm", "property": "optical response and colour of a metal", "method": {"name": "r²SCAN", "program": "dft", "known_error": "In our tests on 21 metals, its reflectance near 633 nm missed the measured one by 4 percentage points in the median, but by 19 to 28 in copper, TiN and AuAl₂, and in an earlier test by 38 in VN."}, "notes": ["The spectrum is that of independent particles, without local fields or spin–orbit coupling. The free electrons' damping isn't calculated, but taken as 0.1 eV. The transitions between bands are smeared by 0.1 eV, and their lifetimes, which would smooth peaks and dips, are left out.", "A reflectance is a flat surface's at normal incidence, and the colour is that of its mirror reflection in daylight. They and ε are means over polarisations. The film is free-standing and has that mean ε, and the sunlight is AM1.5G. The sphere is far smaller than the wavelength, and a value for a range is a mean over photon energy. The dip is the lowest clear local minimum from 390 to 750 nm, and its place is only rough.", "The lowest plasmon is taken as the first energy at which ε₁ rises through zero with an ε₂ under 2, or under 5 if that zero is sharp. The strongest peak of energy loss can lie far higher. Over 8 eV ε₁ often grazes zero, so the plasmon can be many eV wide, and another zero could have counted. Its energy hasn't been tested against measurement."], "structure": {"cell": {"a": 4.354, "b": 10.136, "c": 12.519}, "sites": [["Ca", "2a", 0, 0, 0], ["Ca", "4i", 0, 0, 0.3082], ["Zn", "4h", 0, 0.1993, 0.5], ["Al", "2d", 0.5, 0, 0.5], ["Al", "8l", 0, 0.2799, 0.1377], ["Al", "8l", 0, 0.369, 0.3438]], "relaxed_in": "r²SCAN", "starting_structure": "a calculated one from the Alexandria database"}, "values": {"unscreened_plasma_energy_of_free_electrons_eV": 4.32, "least_unscreened_plasma_energy_over_polarisations_eV": 3.96, "polarisation_of_plasmon_and_onset": "along a", "lowest_plasmon_eV": 13.5, "interband_onset_eV": null, "reflectance_percent": {"450 nm": 67, "550 nm": 64, "633 nm": 62, "650 nm": 62}, "permittivity_at_633_nm": {"ε1": -3.0, "ε2": 32}, "dip_in_reflectance": {"wavelength_nm": 720, "reflectance_percent": 59}, "interband_ε2": {"0.5 eV": 92, "0.75 eV": 64, "1 eV": 39, "1.25 eV": 31, "1.5 eV": 30, "2 eV": 31, "3 eV": 18, "5 eV": 4.2}, "plasmonic_quality_−ε1/ε2_at_633_nm": 0.09, "colour_CIELAB": {"L*": 84, "a*": 1, "b*": -3, "C*": 3}, "sunlight_absorbed_by_an_opaque_piece_percent": 34, "daylight_through_a_10_nm_film_percent": 14, "width_of_hyperbolic_range_eV": 0.0, "absorption_of_a_small_sphere_in_water_um2_per_um3": {"400 to 700 nm": 9.9, "700 to 1350 nm": 4.5}, "mean_interband_ε2_from_800_to_2500_nm": 48}, "ground_state": {"method": "r²SCAN", "program": "dft", "energy_above_hull_meV_per_atom": 64, "magnetic_order": "none"}, "notes_on_the_results": {"notes": ["The free electrons' plasma energy is 4.32 eV (4.8 along a, 4.1 along b and 4.0 along c). The plasmon is given for light polarised along a, where the crystal conducts best. That polarisation's ε₁ first rises through zero at 1.51 eV, but with an ε₂ of 25 that is too damped to count as a plasmon. The lowest zero that is sharp, or has little loss, is the plasmon at 13.50 eV.", "For light polarised along a, the ε₂ of the transitions between bands is already over 1 at 0.3 eV, the lowest energy that is looked at, so no onset is given. A clear window, in which it stays under 1 just above the plasmon, is looked for only where the plasmon lies under 5 eV.", "At 633 nm, depending on the polarisation, it reflects 61% along a, 61% along b and 65% along c, a contrast of 4 points.", "The absorption of a small sphere of it in water has no strong, clear peak between 0.5 and 5 eV, but rises to 91 μm² per μm³ by 5 eV. The sphere's plasmon needs ε₁ near −3.5 and a small ε₂.", "From 1.52 eV to 1.95 eV, ε₁ is negative for one polarisation and positive for another. But to count as hyperbolic it has to be larger in size than ε₂ in both, and no such range is 0.05 eV wide. Within that stretch it comes nearest at 1.70 eV, where ε is 3.9 + 26i along a, −3.6 + 25i along b and −1.4 + 34i along c."]}, "run_times": {"this_property": ["r²SCAN single point with independent-particle optics (14 atoms, 288 k-points, 144-point k-mesh for the optics, 137 bands, k·p interpolation between the k-points): 30 s on 16 vCPUs (Intel Xeon)."]}}